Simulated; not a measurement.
{"step": "Ta(N(CH3)2)3* → Ta(N(CH3)2)2* + N(CH3)2*", "face": "TaSi₂(10-12)", "about": "Part of a network of reactions for the thermal atomic layer deposition of TaSi2 on itself. The slab was cut from the crystal at rev-vdW-DF2's lattice (a = 4.800, c = 6.586 Å), and is 7.6 Å thick, with its lowest 52% of atoms held and Si outermost. In rev-vdW-DF2 it had the lowest surface energy of 24 endings of 6 low-index faces that aren't polar, each in its smallest cell, at chemical potentials midway between those of the film's equilibria with its two neighbouring solids. In rev-vdW-DF2's tests of this slab with Cl, CO and an adatom, a finer k-mesh than the energies' moved an energy of adsorption by up to 0.009 eV (0.6%), a wider cell (where the site was the same) by 0.01 eV (0.7%), and more held layers by 0.06 eV (3.8%), where the percentages are of those energies' mean size.", "method": "Plane-wave PAW DFT in our DFT code. rev-vdW-DF2 made the structures and vibrations, from starts that learned potentials proposed, and r²SCAN+rVV10, optB88-vdW and RPBE are single points on those structures. optB88-vdW is close kin to rev-vdW-DF2, so their agreement shows little, and RPBE has no dispersion, so it binds large fragments too weakly. A star marks what is adsorbed. Each fragment is alone in its cell on a clean face, where a film that grows is crowded and rough. Energies are electronic, with no zero-point energy unless they say so. The slab is Ta36Si80, with its lowest 60 atoms held, in a cell of 2.04 nm² by 25 Å, with a dipole correction. Its k-mesh is 2×2 shifted for structures and 2×2 shifted for energies, which are extrapolated from a Gaussian smearing of 0.2 eV. Each energy had a search for lower electronic states. rev-vdW-DF2's also tested for a magnet, and the other methods have spin only where it found one. Wavenumbers are with the slab held still, so by the reduced mass the stretch of a bond to one of its atoms is too low, by up to about half where that atom is much the lighter. Reactants and products are each at their lowest found, and apart, from runs that aren't among those timed here. Atoms count as bonded within 1.22 times the sum of their covalent radii plus 0.1 Å, and hollows of different stacking aren't told apart.", "search": "The learned potential PET-MAD began 18 scans and 40 guesses with the bonds half made, and refined the lowest, which it also tried at 24 other places. Another learned potential climbed from 32 copies of the lowest tops. DFT tried 3 of the lowest paths, and a lower one may exist. Moves between sites and conformers are taken to be faster than the step. One calculator jumped between all these structures, which is the likely cause of any warning on its trajectory's energy.", "known_errors": ["Against 15 barriers of small molecules on Ru, Rh, Ir and NiAl, derived from measurements (three are those of functionals that match molecular beams, one of them RPBE), the mean absolute error was 0.41 eV (46% of the mean size) in rev-vdW-DF2, 0.50 (55%) in r²SCAN+rVV10, 0.35 (39%) in optB88-vdW and 0.16 (18%) in RPBE. On average rev-vdW-DF2 put the 7 from the gas 0.56 eV (77%) too low, the 5 splittings on the surface 0.29 eV (31%) too low and the 3 recombinations 0.28 eV (22%) too high. In rev-vdW-DF2, 29 differences between them of over 0.2 eV (0.87 on average) were 58% off, and 86% had the right sign. So rev-vdW-DF2 missed our pass mark (0.2 eV and 25%, with differences under 50% off and 85% right in sign). RPBE met it. Trends between faces are barely tested. No measured case had a halogen, a precursor or a large ligand, or was on Mo or a silicide.", "In all 26 whole reactions that were checked against tabulated enthalpies (of metal halides, carbonyls and RuO₄), all four methods put the way from the gaseous precursor to the film too far uphill, by a mean 1.6 to 1.9 eV a molecule (47% to 57% of the mean size). Their spread doesn't show this error, and how it's shared among the steps is unknown.", "A random 162 steps were searched again on PET-MAD alone, about three times as hard and from another seed. In rev-vdW-DF2 its top was over 0.1 eV lower (about 14% of a typical barrier) in 24, and that much higher in 11. Only 10 of the lower ones were converged saddles that lead to the products, and those were at most 0.5 eV lower.", "As a test of the program alone, VASP made r²SCAN+rVV10 single points on the same structures for 1099 steps of smaller fragments without spin. Its barriers differed from our DFT code's by a mean 0.004 eV (0.6% of their mean size), and by at most 0.03."], "outcome": "The top is a saddle that was converged on DFT's forces, with a negative curvature along its mode. DFT relaxations from its two sides gave the structures before and after it. Those could stop at 0.05 eV/Å, so either may be a shelf and no true minimum.", "top_above_the_reactants_eV": {"rev-vdW-DF2": 0.45, "r²SCAN+rVV10": 0.57, "optB88-vdW": 0.45, "RPBE": 0.37, "range": "0.20 eV, 43% of their mean size (0.12 eV without RPBE)"}, "reaction_energy_eV": {"rev-vdW-DF2": -0.36, "r²SCAN+rVV10": -0.39, "optB88-vdW": -0.32, "RPBE": -0.43, "range": "0.11 eV, 29% of their mean size (0.07 eV without RPBE)", "signs": "agree"}, "rates": {"about": "By transition-state theory, at kT/h over the highest in free energy of the top and the two sides, with no tunnelling, diffusion or count of equivalent paths. Where two fragments meet, a constant is per site, and is to be multiplied by both coverages. The adsorbate's atoms vibrate harmonically on a rigid slab, with imaginary modes and those under 50 cm⁻¹ raised to that, which understates the entropy of what is loosely bound.", "°C": [200, 300, 400], "forward": {"rev-vdW-DF2_zero_point_change_to_the_top_eV": -0.05, "rev-vdW-DF2_prefactor_over_the_top_at_300_°C_per_s": "1.2e+13", "log10_rate_constant_per_s": {"rev-vdW-DF2": [8.7, 9.5, 10.1], "r²SCAN+rVV10": [7.5, 8.5, 9.2], "optB88-vdW": [8.8, 9.6, 10.1], "RPBE": [9.6, 10.2, 10.7], "range": [2.1, 1.7, 1.5], "range_without_RPBE": [1.3, 1.1, 0.9]}}, "backward": {"rev-vdW-DF2_zero_point_change_to_the_top_eV": -0.04, "rev-vdW-DF2_prefactor_over_the_top_at_300_°C_per_s": "8.3e+12", "log10_rate_constant_per_s": {"rev-vdW-DF2": [4.6, 6.1, 7.1], "r²SCAN+rVV10": [3.0, 4.8, 6.0], "optB88-vdW": [5.1, 6.5, 7.5], "RPBE": [4.8, 6.2, 7.3], "range": [2.1, 1.7, 1.5], "range_without_RPBE": [2.1, 1.7, 1.5]}}}, "in_rev-vdW-DF2": {"apart": {"Ta(N(CH3)2)3*": "Ta to 5 Si and 2 Ta; N to 1 Si (×2)", "Ta(N(CH3)2)2*": "Ta to 5 Si and 2 Ta; N to 1 Si", "N(CH3)2*": "N to 1 Si and 1 Ta"}, "along_the_path": {"before": {"eV_against_the_top_on_the_structures_mesh": -0.42, "parting_Ta1–N24_Å": 2.56, "bonded": "Ta to 5 Si and 2 Ta; N to 1 Si (×2)"}, "top": {"eV_against_the_top_on_the_structures_mesh": 0.0, "parting_Ta1–N24_Å": 4.01, "bonded": "Ta to 5 Si and 2 Ta; N to 1 Si (×2)"}, "after": {"eV_against_the_top_on_the_structures_mesh": -0.07, "parting_Ta1–N24_Å": 4.25, "bonded": "Ta to 5 Si and 2 Ta; N to 1 Si; N to 2 Si"}}, "at_the_top": {"bonds_to_the_slab_Å": {"Ta1–Si(s)": [2.55, 2.65, 2.71, 2.74, 2.83], "Ta1–Ta(s)": [3.2, 3.29], "N15–Si(s)": [1.85], "N24–Si(s)": [1.85]}, "own_bonds_Å": {"Ta1–N6": 2.01, "C2–N6": 1.46, "N6–C7": 1.46, "Ta1–N15": 2.4, "C11–N15": 1.48, "N15–C16": 1.48, "C20–N24": 1.46, "N24–C25": 1.47}, "bader_charge_e": -0.46, "bader_charges_e": {"Ta1": 1.36, "C2": 0.33, "N6": -1.12, "C7": 0.34, "C11": 0.29, "N15": -1.37, "C16": 0.29, "C20": 0.31, "N24": -1.34, "C25": 0.3}, "work_function_eV": {"clean": 4.95, "with_it": 4.0}, "d_band_centre_of_the_bonded_atoms_when_clean_eV": 0.62, "largest_move_of_a_slab_atom_Å": 0.31, "wavenumbers_cm-1": "61i 52 61 82 90 96 104 123 128 136 157 161 178 183 191 206 235 246 253 267 268 284 292 297 302 344 401 479 497 523 877 884 936 1008 1019 1031 1051 1059 1070 1096 1105 1108 1123 1125 1129 1198 1203 1226 1376 1378 1383 1396 1402 1405 1409 1413 1419 1423 1424 1428 1432 1434 1439 1448 1452 1456 2864 2870 2897 2899 2904 2907 2910 2913 2952 2957 2975 2977 2988 2992 2995 3007 3009 3022", "structure_Å": "Ta1 0.00 0.00 1.01; C2 1.04 0.10 3.85; H3 1.60 0.92 4.34; H4 0.57 -0.49 4.66; H5 1.77 -0.54 3.34; N6 0.04 0.62 2.93; C7 -0.83 1.58 3.59; H8 -1.57 1.98 2.90; H9 -0.24 2.42 4.00; H10 -1.36 1.11 4.44; C11 -1.38 -2.37 2.76; H12 -1.10 -1.91 3.72; H13 -1.63 -3.43 2.93; H14 -2.26 -1.86 2.36; N15 -0.25 -2.25 1.81; C16 0.91 -3.01 2.32; H17 0.66 -4.09 2.38; H18 1.77 -2.90 1.65; H19 1.18 -2.66 3.33; C20 3.32 2.70 2.33; H21 4.24 3.21 2.65; H22 2.78 2.35 3.23; H23 2.68 3.42 1.80; N24 3.66 1.58 1.44; C25 4.50 0.60 2.14; H26 3.96 0.13 2.98; H27 5.40 1.09 2.54; H28 4.81 -0.20 1.44; Si(s) -0.15 0.14 -1.63; Ta(s) 0.62 2.68 -0.80; Ta(s) -2.53 -0.82 -0.76; Si(s) 1.65 -1.36 -0.66; Si(s) 2.42 1.00 0.20; Si(s) -0.76 -2.55 0.05; Si(s) -1.76 1.58 0.07"}}, "notes": ["Whatever has over nine atoms other than H is in a wider cell than the rest. Each energy is taken against its own cell's clean slab."], "run_times": ["a search for a fragment's poses with the learned potential PET-MAD (144 atoms): 1,011 s on 16 vCPUs (AMD EPYC).", "a search for a step's saddles with the learned potential PET-MAD (144 atoms): 1,341 s on 16 vCPUs (Intel Xeon).", "rev-vdW-DF2 search for a saddle and its ends in our DFT code, with the learned potential PET-MAD choosing the steps, 2 runs (144 atoms): 895 to 11,867 s each on 16 vCPUs (AMD EPYC, Intel Xeon).", "rev-vdW-DF2 relaxation of a slab in our DFT code (116 atoms): 125 s on 16 vCPUs (AMD EPYC).", "rev-vdW-DF2 single point on a slab in our DFT code, with a search for lower electronic states, 3 runs (116 to 144 atoms): 76 to 375 s each on 16 vCPUs (AMD EPYC).", "r²SCAN+rVV10 single point on a slab in our DFT code, with a search for lower electronic states, 2 runs (116 to 144 atoms): 307 to 309 s each on 16 vCPUs (AMD EPYC).", "optB88-vdW single point on a slab in our DFT code, with a search for lower electronic states, 2 runs (116 to 144 atoms): 67 to 242 s each on 16 vCPUs (AMD EPYC, Intel Xeon).", "RPBE single point on a slab in our DFT code, with a search for lower electronic states, 2 runs (116 to 144 atoms): 66 to 188 s each on 16 vCPUs (AMD EPYC, Intel Xeon).", "searches for saddles and their ends with a learned potential, and not DFT (144 atoms): 30 s on one shared H100.", "rev-vdW-DF2 force constants of an adsorbate by finite differences in our DFT code, 5 runs (144 atoms): 1,090 to 2,670 s each on 16 vCPUs (AMD EPYC, Intel Xeon)."]}